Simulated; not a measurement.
{"formula": "PaCoAl", "space_group": "P-62m", "property": "optical response and colour of a metal", "method": {"name": "r²SCAN", "program": "dft", "known_error": "In our tests on 21 metals, its reflectance near 633 nm missed the measured one by 4 percentage points in the median, but by 19 to 28 in copper, TiN and AuAl₂, and in an earlier test by 38 in VN."}, "notes": ["The spectrum is that of independent particles, without local fields or spin–orbit coupling. The free electrons' damping isn't calculated, but taken as 0.1 eV. The transitions between bands are smeared by 0.1 eV, and their lifetimes, which would smooth peaks and dips, are left out.", "A reflectance is a flat surface's at normal incidence, and the colour is that of its mirror reflection in daylight. They and ε are means over polarisations. The film is free-standing and has that mean ε, and the sunlight is AM1.5G. The sphere is far smaller than the wavelength, and a value for a range is a mean over photon energy. The dip is the lowest clear local minimum from 390 to 750 nm, and its place is only rough.", "Correlation, which makes the electrons of a narrow f band heavier, is left out, so the real plasma energies are probably lower. r²SCAN misplaces the f levels of Pa, so the transitions from or to them are unreliable.", "The lowest plasmon is taken as the first energy at which ε₁ rises through zero with an ε₂ under 2, or under 5 if that zero is sharp. The strongest peak of energy loss can lie far higher. Over 8 eV ε₁ often grazes zero, so the plasmon can be many eV wide, and another zero could have counted. Its energy hasn't been tested against measurement.", "The remaining notes are on the crystal's structure and ground state.", "Few compounds of Pa have been made, so a missing competing phase is likelier than usual.", "DFT can miss strong correlation in the 5f bands of protactinium, so the real states at the Fermi level may be quite different."], "structure": {"cell": {"a": 6.706, "c": 3.953}, "sites": [["Pa", "3f", 0.4219, 0, 0], ["Co", "1a", 0, 0, 0], ["Co", "2d", "1/3", "2/3", 0.5], ["Al", "3g", 0.7672, 0, 0.5]], "relaxed_in": "r²SCAN", "starting_structure": "a guess, made by putting other elements into another crystal's structure, and relaxing or resizing it with learned potentials"}, "values": {"unscreened_plasma_energy_of_free_electrons_eV": 2.57, "least_unscreened_plasma_energy_over_polarisations_eV": 2.01, "polarisation_of_plasmon_and_onset": "along c", "lowest_plasmon_eV": 16.26, "interband_onset_eV": null, "reflectance_percent": {"450 nm": 59, "550 nm": 57, "633 nm": 56, "650 nm": 56}, "permittivity_at_633_nm": {"ε1": 9.8, "ε2": 30}, "dip_in_reflectance": {"wavelength_nm": 700, "reflectance_percent": 55}, "interband_ε2": {"0.5 eV": 64, "0.75 eV": 39, "1 eV": 38, "1.25 eV": 33, "1.5 eV": 30, "2 eV": 30, "3 eV": 21, "5 eV": 10}, "colour_CIELAB": {"L*": 80, "a*": -1, "b*": -2, "C*": 2}, "sunlight_absorbed_by_an_opaque_piece_percent": 41, "daylight_through_a_10_nm_film_percent": 14, "width_of_hyperbolic_range_eV": 0.0, "absorption_of_a_small_sphere_in_water_um2_per_um3": {"400 to 700 nm": 9.3, "700 to 1350 nm": 3.7}, "mean_interband_ε2_from_800_to_2500_nm": 38}, "ground_state": {"method": "r²SCAN", "program": "dft", "energy_above_hull_meV_per_atom": 0, "magnetic_order": "none"}, "notes_on_the_results": {"notes": ["The free electrons' plasma energy is 2.57 eV (2.0 across c and 3.4 along c). The plasmon is given for light polarised along c, where the crystal conducts best. That polarisation's ε₁ first rises through zero at 1.00 eV, but with an ε₂ of 35 that is too damped to count as a plasmon. The lowest zero that is sharp, or has little loss, is the plasmon at 16.26 eV.", "For light polarised along c, the ε₂ of the transitions between bands is already over 1 at 0.3 eV, the lowest energy that is looked at, so no onset is given. A clear window, in which it stays under 1 just above the plasmon, is looked for only where the plasmon lies under 5 eV.", "The absorption of a small sphere of it in water has no strong, clear peak between 0.5 and 5 eV, but rises to 52 μm² per μm³ by 5 eV. The sphere's plasmon needs ε₁ near −3.5 and a small ε₂.", "From 0.3 eV, the lowest energy that is looked at, to 1.00 eV, ε₁ is negative for one polarisation and positive for another, and that is the widest of several such stretches. But to count as hyperbolic it has to be larger in size than ε₂ in both, and no such range is 0.05 eV wide. Within that stretch it comes nearest at 0.66 eV, where ε is 20 + 42i across c and −27 + 55i along c."]}, "run_times": {"this_property": ["r²SCAN single point with independent-particle optics (9 atoms, 539 k-points, 147 bands, k·p interpolation between the k-points): 2.8 min on 4 vCPUs (Intel Xeon)."]}}